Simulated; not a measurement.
{"formula": "MgAg3Ga6", "space_group": "Cmc2_1", "property": "orbital make-up of the electronic states", "method": {"name": "r²SCAN, with Löwdin's projections of the states", "program": "our DFT code", "known_error": "In our tests on 61 crystals, our DFT code and VASP agreed within 0.05 eV on a centre and 1 point on a share nine times in ten, but another choice of orbitals often changes a share by 10 to 60% of itself, and typically moves a centre by 0.1 eV, or by 0.3 for an early metal's d and 0.7 for a metal's p."}, "notes": ["Our DFT code projects the states on free atoms' orbitals, made orthogonal by Löwdin's method, and our own script averages over energy, so counts and shares are approximate.", "A shell's centre is the mean energy of the middle 80% of its filled states, over all its element's atoms, and its marks are the means around their 10% and 90% points. Its count includes its share of the bonds, so a formally empty shell has one too.", "Energies are from the Fermi level, and states are counted down to −12 eV, or −17 for Ga 4s and Ga 4p. A shell may have gaps between its marks, so its centre is a mean and needn't be a level. Weight in a distant band can pull a mark far out, and the centre too.", "Densities of states are of both spins, and are converged to about 5%, except beside narrow peaks and in dips. Those at the Fermi level are averaged over about 0.1 eV, so beside a steep edge they take in its tail.", "The rest of the states lies in shells that aren't named, such as most elements' outer s, or in no orbital, as between the atoms. Most metals' empty p shells aren't projected on, so their neighbours' counts and shares take in part of that weight."], "structure": {"cell": {"a": 8.3, "b": 13.015, "c": 6.713}, "sites": [["Mg", "4a", 0, 0.1757, 0], ["Ag", "4a", 0, 0.3912, 0.0734], ["Ag", "8b", 0.1725, 0.122, 0.6486], ["Ga", "4a", 0, 0.0372, 0.325], ["Ga", "4a", 0, 0.2586, 0.4067], ["Ga", "8b", 0.1757, 0.4431, 0.4733], ["Ga", "8b", 0.2027, 0.3233, 0.7776]], "relaxed_in": "r²SCAN", "starting_structure": "a calculated one from the Alexandria database"}, "values": {"filled_shells": {"Ag 4d": {"electrons_per_atom": 9.7, "centre_eV": -5.54, "lower_mark_eV": -6.7, "upper_mark_eV": -4.3}, "Ga 4s": {"electrons_per_atom": 1.3, "centre_eV": -5.87, "lower_mark_eV": -9.5, "upper_mark_eV": -1.4}, "Ga 4p": {"electrons_per_atom": 2.2, "centre_eV": -3.65, "lower_mark_eV": -8.2, "upper_mark_eV": -0.6}}, "states_at_the_fermi_level_per_eV_per_atom": 0.31, "mean_states_per_eV_per_atom_in_ranges_from_the_fermi_level": {"−1.5 to 0 eV": 0.34, "−0.3 to 0 eV": 0.32, "0 to 0.3 eV": 0.31, "0 to 1.5 eV": 0.33}, "shares_at_the_fermi_level_percent": {"Ga 4p": 65, "Ga 4s": 18, "Ag 4d": 6, "the rest": 12}, "states_at_the_fermi_level_per_eV_per_atom_of_its_element": {"Ag 4d": 0.06, "Ga 4s": 0.092, "Ga 4p": 0.34}}, "ground_state": {"method": "r²SCAN", "program": "our DFT code", "energy_above_hull_meV_per_atom": 100, "magnetic_order": "none"}, "notes_on_the_results": {"notes": ["Within 1.5 eV of the Fermi level the density of states, per eV and atom and averaged over about 0.1 eV, is highest (0.38) at the lower end of that range. Within 1.5 eV of the Fermi level it is lowest (0.31) at +0.15 eV."]}, "run_times": {"this_property": ["Our DFT code, r²SCAN single point with density of states (20 atoms, 150 k-points, 10×10×10 k-mesh for the density of states): 4.0 min on 16 vCPUs (Intel Xeon)."]}}